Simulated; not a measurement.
{"formula": "Co2FePdSe6", "space_group": "R3", "property": "Bader charges", "method": {"name": "r²SCAN, with Bader's analysis of the density", "program": "our DFT code", "known_error": "In our tests on over 100 crystals, our DFT code's and VASP's mean charges of an element differed by 0.01 e in the median, and by about 0.3 e at most, in perchlorates, where our DFT code's match a calculation with all the electrons."}, "notes": ["A Bader charge is not an oxidation state: in a salt it's usually smaller, and in an alloy it also counts how the atoms share the space.", "Our own script averages the atoms' charges, and gives any maximum of the density on a bond between two like atoms of a non-metal or metalloid to those atoms.", "Electrons between the atoms, as in an electride, count as an atom's unless the density has a maximum there.", "The remaining notes are on the crystal's structure and ground state.", "Without a U, r²SCAN can turn an insulating sulfide or selenide with moments into a metal, as r²SCAN did GaV₄S₈ in our tests, though most such metals had no gap in HSE06 either.", "r²SCAN can give a metal moments that are too large, or that the real one lacks, and can choose the wrong order."], "caution": "The crystal's structure or ground state is in some doubt; see the notes after the results.", "values": {"mean_charges_e": {"Co": 0.59, "Fe": 0.83, "Pd": 0.27, "Se": -0.38}, "mean_basin_volumes_Å3": {"Co": 10.7, "Fe": 10.6, "Pd": 15.9, "Se": 21.9}}, "structure": {"cell": {"a": 6.252, "c": 15.881}, "sites": [["Co", "3a", 0, 0, 0], ["Co", "3a", 0, 0, 0.4999], ["Fe", "3a", 0, 0, 0.6906], ["Pd", "3a", 0, 0, 0.1932], ["Se", "9b", 0.0087, 0.3204, 0.0923], ["Se", "9b", 0.0174, 0.7033, 0.5965]], "relaxed_in": "r²SCAN", "starting_structure": "a calculated one from the Alexandria database"}, "ground_state": {"method": "r²SCAN", "program": "our DFT code", "energy_above_hull_meV_per_atom": 115, "magnetic_order": "ferromagnetic", "kind_of_order_is_decided_in_this_method": false}, "notes_on_the_results": {"notes": ["The remaining notes are on the crystal's structure and ground state.", "The search of magnetic orders also led to another form, with space group P1 and 18.22 Å³ per atom, which is 4 meV per atom lower.", "The magnetic order is undecided, since the lowest states are too close to rank with confidence."]}, "run_times": {"this_property": ["Our DFT code, r²SCAN single point with Bader charges (10 atoms, 8×8×8 k-mesh, spin-polarised): 2.4 min on 16 vCPUs (Intel Xeon)."]}}